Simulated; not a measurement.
{"formula": "SrCoPH", "space_group": "P4/nmm", "property": "orbital make-up of the electronic states", "method": {"name": "r²SCAN, with Löwdin's projections of the states", "program": "our DFT code", "known_error": "In our tests on 61 crystals, our DFT code and VASP agreed within 0.05 eV on a centre and 1 point on a share nine times in ten, but another choice of orbitals often changes a share by 10 to 60% of itself, and typically moves a centre by 0.1 eV, or by 0.3 for an early metal's d and 0.7 for a metal's p."}, "notes": ["Our DFT code projects the states on free atoms' orbitals, made orthogonal by Löwdin's method, and our own script averages over energy, so counts and shares are approximate.", "A shell's centre is the mean energy of the middle 80% of its filled states, over all its element's atoms, and its marks are the means around their 10% and 90% points. Its count includes its share of the bonds, so a formally empty shell has one too.", "Energies are from the Fermi level, and states are counted down to −12 eV, or −17 for P 3p. A shell may have gaps between its marks, so its centre is a mean and needn't be a level. Weight in a distant band can pull a mark far out, and the centre too.", "Densities of states are of both spins, and are converged to about 5%, except beside narrow peaks and in dips. Those at the Fermi level are averaged over about 0.1 eV, so beside a steep edge they take in its tail.", "The rest of the states lies in shells that aren't named, such as most elements' outer s, or in no orbital, as between the atoms. Most metals' empty p shells aren't projected on, so their neighbours' counts and shares take in part of that weight.", "The empty d shell of Sr is projected on for the shares, and not for the counts.", "The d shell of Sr is wide enough to take in part of the neighbours' states, so its weight at the Fermi level can be too high.", "The remaining notes are on the crystal's structure and ground state.", "r²SCAN can give a metal moments that are too large, or that the real one lacks, and can choose the wrong order."], "caution": "The crystal's structure or ground state is in some doubt; see the notes after the results.", "structure": {"origin_choice": 2, "cell": {"a": 3.861, "c": 8.519}, "sites": [["Sr", "2c", 0.25, 0.25, 0.3296], ["Co", "2a", 0.75, 0.25, 0], ["P", "2c", 0.25, 0.25, 0.8733], ["H", "2b", 0.75, 0.25, 0.5]], "relaxed_in": "r²SCAN", "starting_structure": "a calculated one, made by putting other elements into a structure from the Materials Project or the Crystallography Open Database and relaxing it with the learned potential PET-OMat"}, "values": {"filled_shells": {"Co 3d": {"electrons_per_atom": 8.0, "centre_eV": -2.26, "lower_mark_eV": -4.5, "upper_mark_eV": -0.8}, "P 3p": {"electrons_per_atom": 4.0, "centre_eV": -4.2, "lower_mark_eV": -5.8, "upper_mark_eV": -1.6}, "H 1s": {"electrons_per_atom": 1.6, "centre_eV": -3.14, "lower_mark_eV": -4.1, "upper_mark_eV": -2.5}}, "states_at_the_fermi_level_per_eV_per_atom": 0.24, "mean_states_per_eV_per_atom_in_ranges_from_the_fermi_level": {"−1.5 to 0 eV": 0.52, "−0.3 to 0 eV": 0.24, "0 to 0.3 eV": 0.25, "0 to 1.5 eV": 0.41}, "shares_at_the_fermi_level_percent": {"Co 3d": 50, "P 3p": 27, "Sr 4d": 15, "H 1s": 1, "the rest": 8}, "states_at_the_fermi_level_per_eV_per_atom_of_its_element": {"Sr 4d": 0.14, "Co 3d": 0.47, "P 3p": 0.25, "H 1s": 0.009}}, "ground_state": {"method": "r²SCAN", "program": "our DFT code", "energy_above_hull_meV_per_atom": 0, "magnetic_order": "ferromagnetic", "kind_of_order_is_decided_in_this_method": false}, "notes_on_the_results": {"notes": ["Within 1.5 eV of the Fermi level the density of states, per eV and atom and averaged over about 0.1 eV, is highest (0.95) at the lower end of that range. Within 1.5 eV of the Fermi level it is lowest (0.23) at −0.10 eV.", "The remaining notes are on the crystal's structure and ground state.", "The magnetic order is undecided, since the lowest states are too close to rank with confidence."]}, "run_times": {"this_property": ["Our DFT code, r²SCAN single point with density of states, 2 runs (8 atoms, 324 k-points, 2,312-point k-mesh for the density of states, spin-polarised): 23 to 37 s each on 16 vCPUs (Intel Xeon).", "Of these, the runs added for the analysis of the shells (methods run: r²SCAN) used 9.9 vCPU-minutes.", "Of these, the runs added for the analysis of the Fermi level (methods run: r²SCAN) used 6.1 vCPU-minutes.", "A calculation may also rest on runs that weren't added for it."]}}